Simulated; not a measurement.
{"formula": "K2PtI6", "space_group": "P4/mnc", "property": "electric field gradients and quadrupole couplings", "method": {"name": "r²SCAN+rVV10", "program": "dft", "known_error": "In our tests on 74 crystals, 83 quadrupole couplings of various elements lay typically 10% from the measured ones, and within 25% four times in five, though small ones can be far off."}, "notes": ["The gradients are for atoms at rest. Vzz is the tensor's principal value of largest size. A coupling is the size of eQVzz/h, for the isotope's tabulated quadrupole moment Q (Stone, IAEA, INDC(NDS)-0833, 2021). A site's number counts its element's sites in the structure's order.", "Spin–orbit coupling is left out, which can move the gradients at and beside Pt and I. In our tests it moved some heavy elements' by next to nothing, and Bi's in Bi₂Se₃ by over half.", "The remaining notes are on the crystal's structure and ground state.", "With spin–orbit coupling a gap in r²SCAN+rVV10 is usually too narrow, so it needn't be nearer the real one than the gap without."], "caution": "The crystal's structure or ground state is in some doubt; see the notes after the results.", "values": {"sites": {"K": {"Vzz_1e21_V_per_m2": 0.94, "asymmetry": 0.19, "isotope": "39K", "quadrupole_coupling_size_MHz": 1.37, "highest_NQR_line_MHz": 0.688}, "Pt": {"Vzz_1e21_V_per_m2": null}, "I1": {"Vzz_1e21_V_per_m2": 76.5, "asymmetry": 0.0, "Vzz_axis": "along c (towards a neighbouring Pt)", "isotope": "127I", "quadrupole_coupling_size_MHz": 1272, "highest_NQR_line_MHz": 382}, "I2": {"Vzz_1e21_V_per_m2": 77.9, "asymmetry": 0.01, "Vzz_axis": "at right angles to c (towards a neighbouring Pt)", "isotope": "127I", "quadrupole_coupling_size_MHz": 1296, "highest_NQR_line_MHz": 389}}}, "structure": {"cell": {"a": 7.511, "c": 11.8}, "sites": [["K", "4d", 0, 0.5, 0.25], ["Pt", "2a", 0, 0, 0], ["I", "4e", 0, 0, 0.228], ["I", "8h", 0.196, 0.3007, 0]], "relaxed_in": "r²SCAN+rVV10", "starting_structure": "a measured one from the Crystallography Open Database"}, "ground_state": {"method": "r²SCAN+rVV10", "program": "dft", "energy_above_hull_meV_per_atom": 0, "magnetic_order": "none"}, "notes_on_the_results": {"notes": ["In 10²¹ V/m², Vzz comes out as +1.86 (asymmetry 0.00) at Pt. That isn't given as a value, since it's what is left of large parts that cancel, on which our codes have disagreed.", "By Löwdin's projections, I1's p orbital along the axis of Vzz holds 1.44 electrons, and the two across it 1.94 each on average; I2's p orbital along the axis of Vzz holds 1.44 electrons, and the two across it 1.94 each on average. These counts move charge from anions to cations, so they compare only between sites with like neighbours, and to about 0.03 electron. In our tests such counts followed large changes of a gradient, but not always those of about 10%.", "The remaining notes are on the crystal's structure and ground state.", "Learned potentials relaxed some other structures of this formula and put them higher, and DFT didn't calculate them, so one may still be lower.", "The ground state's band edges weren't searched for again with spin–orbit coupling, so its gap with that may be too wide.", "In our tests on compounds of Rh, Ir, Pd, Pt or Au with oxygen or a halogen, so narrow a gap in r²SCAN+rVV10 was typically 45 to 65% narrower than HSE06's, which may itself be too wide."]}, "run_times": {"this_property": ["r²SCAN+rVV10 single point with electric field gradients (18 atoms, 64 k-points): 53 s on 4 vCPUs (AMD EPYC).", "r²SCAN+rVV10 single point (18 atoms, 64 k-points): 56 s on 4 vCPUs (AMD EPYC).", "Together these used 7.3 vCPU-minutes."]}}